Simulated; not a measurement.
{"material": "amorphous Ni₄₀W₃₀B₂₀P₁₀", "nominal_atomic_percent": {"B": 20.0, "Ni": 40.0, "P": 10.0, "W": 30.0}, "how_its_cells_were_made": "The learned potential PET-MAD-S 1.6 cooled 6 melts of about 100 atoms (starting temperature 4000 to 4400 K) at 110 to 120 K/ps, with its pressure corrected to DFT's, to 45% of their starting temperature, and then to 300 K in a few ps. VASP, in r²SCAN at one k-point, without spin, then relaxed each glass's atoms and volume at 0 K. So fast a quench leaves more disorder than a real glass has, and the composition may really crystallise or unmix.", "cell": "Number 2 of 6. One cell's values scatter about the glass's.", "atoms_in_the_cell": {"B": 20, "Ni": 40, "P": 10, "W": 30}, "structure": {"method": "A learned potential's quench, relaxed in r²SCAN by VASP.", "cubic_cell_side_angstrom": 10.478, "positions_angstrom": {"B": [[6.6, 9.39, 2.27], [7.24, 1.42, 4.64], [10.37, 0.25, 4.42], [1.57, 3.25, 9.28], [5.92, 2.26, 0.58], [9.98, 8.73, 8.33], [4.6, 4.58, 8.53], [7.78, 9.73, 9.06], [5.05, 3.9, 3.87], [4.53, 7.69, 7.32], [9.14, 2.73, 7.43], [1.18, 8.23, 7.71], [2.7, 2.07, 4.81], [6.16, 4.81, 7.48], [7.89, 2.4, 8.64], [9.91, 7.03, 2.89], [4.78, 7.29, 5.57], [7.2, 8.91, 5.63], [4.2, 8.35, 4.18], [9.59, 8.74, 2.36]], "Ni": [[7.59, 2.87, 6.14], [2.6, 9.39, 0.9], [8.43, 9.14, 7.14], [7.05, 0.94, 2.55], [0.65, 2.57, 7.73], [2.6, 8.12, 3.14], [0.62, 4.92, 8.26], [7.48, 3.25, 1.54], [3.71, 3.78, 5.55], [9.96, 2.97, 1.68], [5.23, 2.94, 7.37], [5.56, 6.45, 8.69], [2.94, 1.41, 1.63], [4.41, 5.7, 6.69], [1.2, 1.73, 3.19], [6.89, 0.33, 6.24], [9.12, 0.93, 6.01], [0.37, 8.75, 3.96], [6.86, 3.18, 3.77], [0.45, 7.29, 9.52], [0.87, 1.62, 5.51], [3.04, 1.74, 6.79], [10.42, 5.52, 1.28], [6.82, 9.11, 0.18], [7.99, 5.31, 0.61], [5.03, 9.26, 5.79], [5.02, 2.05, 2.5], [10.04, 0.24, 2.23], [1.08, 9.73, 9.17], [6.38, 5.46, 2.78], [2.6, 5.96, 1.89], [2.83, 3.99, 7.85], [5.05, 10.07, 3.44], [0.32, 9.5, 6.26], [6.08, 9.02, 8.06], [3.97, 5.64, 10.26], [8.27, 4.76, 7.71], [6.19, 4.85, 5.32], [0.78, 7.8, 1.56], [8.94, 7.41, 4.66]], "P": [[8.34, 5.46, 5.5], [2.41, 7.27, 0.18], [1.28, 0.59, 7.38], [0.48, 3.81, 3.44], [4.93, 0.68, 7.1], [1.83, 5.26, 6.28], [9.57, 5.62, 9.63], [1.65, 10.13, 2.6], [3.14, 0.27, 9.74], [6.2, 6.49, 0.27]], "W": [[8.26, 9.85, 3.97], [4.85, 7.78, 1.81], [8.23, 1.1, 0.38], [9.16, 2.19, 3.89], [3.86, 2.69, 9.86], [10.03, 6.9, 6.95], [2.47, 7.69, 5.76], [4.82, 4.19, 1.46], [6.52, 3.83, 9.55], [6.91, 6.99, 6.66], [9.49, 9.29, 0.14], [0.92, 1.37, 0.16], [5.02, 0.16, 0.92], [1.88, 3.79, 0.84], [2.64, 6.66, 8.27], [9.43, 0.7, 8.49], [8.14, 7.39, 9.09], [10.19, 4.04, 5.79], [2.94, 3.62, 3.16], [4.34, 8.46, 9.68], [2.71, 10.29, 4.76], [8.78, 5.01, 3.18], [6.36, 7.67, 4.03], [1.06, 6.03, 4.02], [6.24, 0.98, 9.13], [9.63, 3.28, 9.77], [4.01, 5.95, 3.99], [3.17, 9.56, 7.59], [7.92, 7.51, 1.92], [4.94, 1.72, 4.9]]}}, "density": {"method": "The volume that VASP's r²SCAN gave after the learned potential's quench.", "known_error": "Against 31 measured amorphous metals it was 3% high on average, and its root-mean-square error in a change was 9%.", "g_per_cm3": 12.1}, "resistivity": {"method": "Calculated by the Kubo–Greenwood formula, in r²SCAN without spin, by our plane-wave PAW DFT code, at 500 eV on a shifted 3×3×3 mesh. The formula's delta function is broadened to a half-width of 0.1 eV at 1/e of its height. The conductivity is averaged over the axes. The structure is VASP's relaxed one, with no thermal motion, so the temperature enters only by the Fermi function. Spin–orbit coupling, localisation beyond the cell, and a real sample's impurities, voids and surfaces are left out.", "known_error": "It narrowly missed our bar on 93 measured amorphous metals with under 40% of Mn, Fe and Co. It was about 10% low on average, and the root-mean-square error of the logarithm was 26% (32% among films), against 53% for one constant. By a split made afterwards, the 71 that are based on transition metals give 21% against 28%, with 83% of clearly different pairs in the right order, where our bar is 85%. All ten that measure over 300 µΩ cm came out at 0.4 to 0.7 of that. Only one of the 93 held nitrogen, and none was a boride or phosphide of an early transition metal.", "at_300_k_microohm_cm": 191.0, "at_other_broadenings_microohm_cm": {"0.05 eV": 196.0, "0.2 eV": 187.0, "0.4 eV": 172.0}, "notes_on_the_results": {"cautions": ["Among the checked alloys that were calculated at 100 to 200 µΩ cm, one constant did as well as this method (22%), so a small difference from another such alloy may not be real."]}}, "density_of_states": {"method": "Our sums over the same levels, in r²SCAN without spin, by our plane-wave PAW DFT code, each broadened by exp(−x²/s²) with s = 0.15 eV, and counting both spins.", "known_error": "It wasn't checked against measurements. A measured Sommerfeld coefficient is larger than the bare one, by the electrons' coupling to vibrations and spins.", "at_the_fermi_level_per_ev_and_atom": 0.53}, "run_times": ["r²SCAN ground state and Kubo–Greenwood sums in our DFT code (100 atoms): 165 s on 16 vCPUs (AMD EPYC)."]}